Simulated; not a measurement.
{"formula": "AgSnTe3", "space_group": "C2/m", "property": "Mössbauer parameters", "of": {"nucleus": "119Sn"}, "method": {"name": "r²SCAN+rVV10", "program": "dft", "known_error": "In our tests its isomer shifts missed 27 measured ones by 0.12 mm/s on average, and its splittings were typically a quarter off, and too large for tin(II)."}, "notes": ["The parameters are for atoms at rest. Velocities are for the γ ray of 23.87 keV. The splitting has the sign of eQVzz, for the excited level's tabulated quadrupole moment Q of −132 mb (Stone, IAEA, INDC(NDS)-0833, 2021).", "The isomer shift is against CaSnO₃ or SnO₂, from the density at the nucleus by a straight line that is fitted to the measured shifts of 27 sites. How well it ranks similar crystals hasn't been tested.", "Spin–orbit coupling is left out, which can move the gradients at and beside Sn and Te. In our tests it moved some heavy elements' by next to nothing, and Bi's in Bi₂Se₃ by over half.", "The remaining notes are on the crystal's structure and ground state.", "r²SCAN+rVV10 puts Cu's and Ag's filled d levels too high, so such a compound's gap is typically 0.6 to 1.1 eV too narrow, and can close."], "values": {"sites": {"Sn": {"isomer_shift_mm_per_s": 2.72, "quadrupole_splitting_mm_per_s": 0.99, "Vzz_1e21_V_per_m2": -11.9, "asymmetry": 0.15, "Vzz_axis": "at 17° to its shortest bond (to Te)"}}}, "structure": {"cell": {"a": 19.724, "b": 4.407, "c": 7.307, "beta": 94.06}, "sites": [["Ag", "4i", 0.2173, 0, 0.4151], ["Sn", "4i", 0.3944, 0, 0.1507], ["Te", "4i", 0.0002, 0, 0.8087], ["Te", "4i", 0.1988, 0, 0.0228], ["Te", "4i", 0.3641, 0, 0.5199]], "relaxed_in": "r²SCAN+rVV10", "starting_structure": "a calculated one from the Alexandria database"}, "ground_state": {"method": "r²SCAN+rVV10", "program": "dft", "energy_above_hull_meV_per_atom": 93, "magnetic_order": "none"}, "notes_on_the_results": {"notes": ["By Löwdin's projections, Sn's valence shell holds 1.68 s and 2.19 p electrons, of which the p orbital along the axis of Vzz holds 0.80 electrons, and the two across it 0.70 each on average. These counts move charge from anions to cations, so they compare only between sites with like neighbours, and to about 0.03 electron. In our tests an imbalance of under 0.2 electron followed the gradient poorly. In a few test crystals an s electron was worth about +3.6 mm/s of shift, and a p electron −0.4."]}, "run_times": {"this_property": ["r²SCAN+rVV10 single point with electric field gradients, 2 runs (10 atoms): 35 s (756 k-points) and 81 s (1,440 k-points) on 16 vCPUs.", "r²SCAN+rVV10 single point (10 atoms, 288 k-points): 13 s on 16 vCPUs (AMD EPYC).", "Together these used 34 vCPU-minutes."]}}